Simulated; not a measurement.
{"material": "NiAs on InAlP₂(001)", "family": "semiconductors under one contact", "design": {"semiconductor": "InAlP2", "face": "(001)", "contact": "NiAs"}, "name": "NiAs on InAlP₂(001)", "semiconductor": "InAlP2", "semiconductor_face": "(001)", "contact": "NiAs", "contact_structure": "NiAs type", "contact_space_group": "P6_3/mmc", "spin": "none, so any magnetic order is left out", "terminating_element": null, "segregated_element": null, "method": "Periodic cells of alternating semiconductor and contact, each with two interfaces and its own orientation of the contact, which takes the strain. The learned potential PET-MAD chose each cell's endings and arrangement. Our DFT code then relaxed all but the semiconductor's middle in r²SCAN (PAW, 480 eV). A barrier joins r²SCAN's Fermi level to the bulk's HSE06 band edges through the electrostatic potential in that middle, with spin–orbit coupling in the valence edge. It and the interface energy are means of the cell's two interfaces. The interface energy is against the bulk semiconductor and the strained contact, whose strain energy is the learned potential's, at the chemical potentials given, which are in the middle of any range that is left free, and against the pure element for any added atoms. That with no reservoir has each cell at the potentials that favour it least, of those that the two crystals allow with the difference between the two mixed elements held as given. A relaxation has settled once its forces are under 0.12 eV/Å and the next step promises under 0.03 eV, or once they are under 0.35 eV/Å and two steps have gained under 0.03 eV.", "check_against_measurements": {"summary": "The calculated electron barriers were compared with 84 published values, for cleanly laid metals and a few silicides on 16 semiconductors, and their difference between two semiconductors under one contact was 0.42 eV off (root mean square), or 0.38 eV without two partly finished cases. Diamond, SiC, GaN and ZnO were then set aside, as their barriers had been 0.6 to 1.2 eV off in separate checks of changing the contact, and on the other eleven it was 0.30 eV off, against 0.58 eV for predicting none, with barriers that were 0.16 eV too low on average, and nearly 0.4 eV on ZnS, ZnTe and CdTe. The difference between two contacts on one III–V crystal was worse than predicting none, and so was that between two nitrides or other such compounds on Si or Ge. On Ge, counting a later comparison, six of the seven contacts that were calculated under 0.35 eV measure 0.49 to 0.60. The ordered alloys, InAs, GaSb, AlSb, AlP, BP, BAs, BeTe, CdSe, the polar faces of CdS, compound contacts on any of these but Si and Ge, hole barriers, interface energies and the effect of changing the face are unchecked.", "properties": {"electron barrier": {"bar": "missed, with an error in a change of 0.42 eV, against a bar of 0.40 and 1.50 for predicting no change, once two partly finished cases are counted", "least_change_taken_as_resolved": "0.45 eV"}}, "failed": {"a barrier's change between two contacts on one III–V crystal": "an error in a change of 0.22 eV, against a bar of 0.40 and 0.17 for predicting no change", "a barrier's change between two nitrides or other such compounds on Si or Ge": "an error in a change of 0.36 eV, against a bar of 0.40 and 0.26 for predicting no change"}}, "notes": ["with one cell, the barrier is that of the arrangement found, and another search could give a different one", "arsenic's chemical potential is against its layers as r²SCAN relaxed them, which lie much further apart than in grey arsenic", "every interface is clean and at 0 K; the search lets the outer 3 to 4 Å of each crystal mix, which for a reactive metal can take up most or all of the contact, as that may be only 11 Å thick", "the search is short and can miss the lowest arrangement, and the barriers have no image lowering or band bending", "the k-mesh is shifted to leave out the zone's centre, so states at a band's very edge aren't sampled; a negative barrier means that the Fermi level lies in the band, and its size is rough", "VASP supplied the band edges' small steps from the k-mesh to the true extrema, and the spin–orbit shift", "the two mixed elements' chemical potentials differ as the energies of formation of InP and AlP do, or as nearly as the contact allows", "InAlP₂ is an ordered crystal, which stands for the alloy with equal parts"], "caution": "Some of these results are doubtful; see the notes after them.", "electron_barrier_eV": 1.13, "hole_barrier_eV": 1.11, "hse06_band_gap_eV": 2.23, "interface_energy_J_per_m2": 0.81, "interface_energy_with_no_reservoir_J_per_m2": 1.1, "values_are": "means over the cells", "cells_without_a_result": 0, "barrier_standard_error_eV": 0.14, "barrier_standard_error_is": "from the 0.14 eV by which such a contact's cells usually scatter", "chemical_potentials_against_the_elements_eV": {"In": -0.36, "Al": -1.1, "P": -0.36, "Ni": -0.29, "As": -0.29}, "cells": [{"contact_face": "(10-11)", "contact_strains_percent": [5.0, -4.0], "area_angstrom2": 64.4, "formula": "Al16As36In20Ni33P32", "electron_barrier_eV": 1.13, "hole_barrier_eV": 1.11, "interface_energy_J_per_m2": 0.81, "k_mesh": [4, 4, 1], "largest_force_eV_per_angstrom": 0.056, "relaxation_settled": true, "thickest_mixed_layer_angstrom": 0.0, "contact_atoms": 69, "contact_atoms_over_3.6_angstrom_from_the_semiconductors": 51, "structure_from_the_learned_potential": {"lattice_angstrom": [[8.024, 0.0, 0.0], [0.0, 8.024, 0.0], [1.582, -0.142, 40.528]], "species": ["As", "As", "As", "Ni", "Ni", "Ni", "As", "As", "As", "Ni", "Ni", "Ni", "As", "Ni", "As", "Ni", "As", "As", "Ni", "As", "As", "In", "In", "In", "In", "P", "P", "P", "P", "Al", "Al", "Al", "Al", "P", "P", "P", "P", "In", "In", "In", "In", "P", "P", "P", "P", "Al", "Al", "Al", "Al", "P", "P", "P", "P", "In", "In", "In", "In", "P", "P", "P", "P", "Al", "Al", "Al", "Al", "P", "P", "P", "P", "In", "In", "In", "In", "P", "P", "P", "P", "Al", "Al", "Al", "Al", "P", "P", "P", "P", "In", "In", "In", "In", "As", "As", "As", "Ni", "As", "Ni", "As", "Ni", "As", "Ni", "Ni", "Ni", "As", "As", "As", "Ni", "Ni", "Ni", "As", "As", "As", "Ni", "Ni", "Ni", "As", "As", "As", "Ni", "Ni", "Ni", "As", "As", "As", "Ni", "Ni", "Ni", "As", "As", "As", "Ni", "Ni", "Ni", "As", "As", "As", "Ni", "Ni", "Ni"], "cartesian_positions_angstrom": [[2.854, 7.37, -14.962], [0.12, 1.999, -14.916], [5.41, 4.63, -14.85], [7.834, 4.508, -14.756], [5.308, 7.026, -14.704], [2.568, 1.766, -14.699], [7.711, 6.907, -14.691], [5.006, 1.502, -14.621], [2.229, 4.135, -14.414], [6.512, 2.943, -13.427], [1.097, 0.307, -13.452], [3.662, 5.722, -13.373], [8.031, 4.444, -12.344], [7.546, 6.756, -12.343], [5.212, 7.213, -12.266], [4.951, 1.472, -12.241], [2.64, 1.612, -12.204], [1.919, 6.61, -11.999], [2.327, 4.055, -11.984], [7.31, 1.113, -11.964], [4.759, 3.844, -11.883], [6.155, 5.663, -10.133], [5.868, 2.154, -9.815], [1.927, 2.553, -9.798], [2.133, 5.549, -9.622], [4.221, 6.012, -8.321], [8.01, 5.988, -8.332], [7.951, 2.07, -8.305], [3.909, 2.015, -8.233], [8.013, 8.027, -7.056], [4.016, 8.002, -7.006], [4.056, 4.036, -6.97], [8.006, 4.039, -6.954], [6.028, 0.005, -5.711], [6.027, 4.009, -5.655], [1.992, -0.014, -5.727], [2.02, 4.022, -5.701], [6.018, 6.018, -4.14], [6.018, 2.006, -4.14], [2.006, 6.018, -4.14], [2.006, 2.006, -4.14], [0.0, 6.018, -2.588], [0.0, 2.006, -2.588], [4.012, 6.018, -2.588], [4.012, 2.006, -2.588], [0.0, 0.0, -1.294], [8.024, 4.012, -1.294], [4.012, 8.024, -1.294], [4.012, 4.012, -1.294], [6.018, 0.0, 0.0], [6.018, 4.012, 0.0], [2.006, 0.0, 0.0], [2.006, 4.012, 0.0], [6.018, 6.018, 1.552], [6.018, 2.006, 1.552], [2.006, 6.018, 1.552], [2.006, 2.006, 1.552], [0.0, 6.018, 3.104], [0.0, 2.006, 3.104], [4.012, 6.018, 3.104], [4.012, 2.006, 3.104], [0.0, 0.0, 4.398], [8.024, 4.012, 4.398], [4.012, 8.024, 4.398], [4.012, 4.012, 4.398], [6.014, 0.01, 5.692], [6.012, 4.009, 5.699], [2.011, -0.024, 5.686], [2.012, 4.003, 5.7], [2.02, 1.979, 7.228], [6.013, 6.028, 7.235], [5.993, 2.007, 7.26], [2.008, 6.008, 7.258], [0.012, 1.988, 8.76], [8.012, 6.008, 8.794], [4.024, 6.024, 8.817], [3.989, 1.979, 8.841], [8.006, 0.005, 10.068], [0.02, 3.979, 10.061], [4.0, 4.015, 10.106], [3.988, 7.997, 10.168], [6.032, 3.844, 11.335], [2.001, 4.174, 11.393], [1.937, 0.016, 11.432], [6.037, 7.953, 11.44], [6.512, 5.831, 12.799], [1.964, 2.135, 12.857], [6.249, 1.902, 13.049], [1.506, 6.118, 13.148], [0.04, 2.8, 14.946], [2.682, 0.032, 15.112], [5.23, 5.516, 15.106], [7.834, 5.233, 15.154], [4.736, 2.215, 15.28], [2.43, 2.443, 15.318], [2.21, 4.781, 15.451], [5.043, 7.914, 15.496], [7.325, 7.512, 15.58], [6.168, 3.778, 16.467], [0.836, 1.011, 16.501], [3.579, 6.337, 16.661], [7.696, 5.224, 17.584], [2.362, 2.482, 17.704], [5.013, 7.821, 17.825], [4.84, 2.191, 17.845], [2.034, 4.949, 17.88], [7.436, 7.648, 17.965], [7.233, 2.066, 17.988], [1.868, 7.406, 18.011], [4.5, 4.597, 18.117], [0.711, 3.432, 19.213], [3.306, 0.856, 19.241], [6.025, 6.1, 19.199], [4.823, 2.286, 20.33], [7.491, 7.62, 20.359], [2.149, 4.973, 20.304], [7.211, 2.035, 20.473], [1.887, 7.36, 20.505], [4.584, 4.692, 20.548], [7.019, 4.453, 20.675], [1.588, 1.733, 20.746], [4.315, 7.129, 20.707], [3.07, 3.282, 21.804], [5.833, 0.569, 21.853], [0.455, 5.928, 21.854], [7.293, 2.092, 22.94], [1.933, 7.417, 22.961], [4.604, 4.739, 22.964], [1.704, 1.821, 23.173], [4.33, 7.187, 23.148], [7.017, 4.469, 23.141], [1.413, 4.24, 23.351], [4.111, 1.586, 23.339], [6.731, 6.854, 23.38], [5.555, 3.061, 24.47], [0.181, 0.383, 24.403], [2.978, 5.67, 24.475]]}, "structure_relaxed_in_r2scan": {"lattice_angstrom": [[8.024, 0.0, 0.0], [0.0, 8.024, 0.0], [1.504, -0.179, 40.553]], "species": ["As", "As", "As", "Ni", "Ni", "Ni", "As", "As", "As", "Ni", "Ni", "Ni", "As", "Ni", "As", "Ni", "As", "As", "Ni", "As", "As", "In", "In", "In", "In", "P", "P", "P", "P", "Al", "Al", "Al", "Al", "P", "P", "P", "P", "In", "In", "In", "In", "P", "P", "P", "P", "Al", "Al", "Al", "Al", "P", "P", "P", "P", "In", "In", "In", "In", "P", "P", "P", "P", "Al", "Al", "Al", "Al", "P", "P", "P", "P", "In", "In", "In", "In", "P", "P", "P", "P", "Al", "Al", "Al", "Al", "P", "P", "P", "P", "In", "In", "In", "In", "As", "As", "As", "Ni", "As", "Ni", "As", "Ni", "As", "Ni", "Ni", "Ni", "As", "As", "As", "Ni", "Ni", "Ni", "As", "As", "As", "Ni", "Ni", "Ni", "As", "As", "As", "Ni", "Ni", "Ni", "As", "As", "As", "Ni", "Ni", "Ni", "As", "As", "As", "Ni", "Ni", "Ni", "As", "As", "As", "Ni", "Ni", "Ni"], "cartesian_positions_angstrom": [[2.902, 7.405, -14.971], [0.146, 2.016, -14.916], [5.46, 4.646, -14.856], [7.883, 4.522, -14.727], [5.361, 7.028, -14.668], [2.58, 1.794, -14.709], [7.76, 6.923, -14.734], [5.032, 1.5, -14.616], [2.279, 4.149, -14.441], [6.537, 2.944, -13.416], [1.12, 0.315, -13.474], [3.651, 5.75, -13.382], [8.026, 4.424, -12.276], [7.529, 6.73, -12.437], [5.21, 7.202, -12.212], [4.954, 1.467, -12.241], [2.636, 1.608, -12.183], [1.9, 6.584, -12.01], [2.347, 4.035, -12.019], [7.344, 1.094, -11.985], [4.785, 3.844, -11.886], [6.134, 5.66, -10.125], [5.82, 2.101, -9.815], [1.919, 2.543, -9.801], [2.114, 5.542, -9.624], [4.201, 5.996, -8.321], [7.993, 5.992, -8.339], [7.926, 2.066, -8.328], [3.882, 2.012, -8.218], [8.003, 8.031, -7.056], [3.999, 7.99, -7.005], [4.036, 4.032, -6.961], [7.989, 4.035, -6.966], [6.015, 0.005, -5.71], [6.015, 4.01, -5.652], [1.98, -0.012, -5.719], [2.0, 4.021, -5.695], [6.018, 6.018, -4.14], [6.018, 2.006, -4.14], [2.006, 6.018, -4.14], [2.006, 2.006, -4.14], [0.0, 6.018, -2.588], [0.0, 2.006, -2.588], [4.012, 6.018, -2.588], [4.012, 2.006, -2.588], [0.0, 0.0, -1.294], [8.024, 4.012, -1.294], [4.012, 8.024, -1.294], [4.012, 4.012, -1.294], [6.018, 0.0, 0.0], [6.018, 4.012, 0.0], [2.006, 0.0, 0.0], [2.006, 4.012, 0.0], [6.018, 6.018, 1.552], [6.018, 2.006, 1.552], [2.006, 6.018, 1.552], [2.006, 2.006, 1.552], [0.0, 6.018, 3.104], [0.0, 2.006, 3.104], [4.012, 6.018, 3.104], [4.012, 2.006, 3.104], [0.0, 0.0, 4.398], [8.024, 4.012, 4.398], [4.012, 8.024, 4.398], [4.012, 4.012, 4.398], [6.013, 0.008, 5.697], [6.011, 4.012, 5.706], [2.01, -0.019, 5.694], [2.01, 4.01, 5.707], [2.02, 1.984, 7.236], [6.011, 6.028, 7.246], [5.988, 2.005, 7.262], [2.007, 6.013, 7.269], [0.004, 1.988, 8.758], [8.009, 6.014, 8.801], [4.021, 6.026, 8.825], [3.989, 1.98, 8.842], [8.0, 0.013, 10.081], [0.008, 3.976, 10.058], [3.999, 4.014, 10.111], [3.99, 8.001, 10.176], [6.03, 3.863, 11.351], [1.989, 4.145, 11.382], [1.937, 0.008, 11.453], [6.035, 7.976, 11.462], [6.498, 5.859, 12.81], [1.957, 2.125, 12.879], [6.251, 1.939, 13.056], [1.485, 6.076, 13.085], [0.061, 2.79, 14.945], [2.722, 0.099, 15.107], [5.236, 5.554, 15.119], [7.864, 5.243, 15.159], [4.747, 2.224, 15.279], [2.456, 2.52, 15.337], [2.266, 4.857, 15.369], [5.095, 7.942, 15.534], [7.394, 7.542, 15.519], [6.167, 3.816, 16.465], [0.897, 1.001, 16.502], [3.569, 6.392, 16.679], [7.716, 5.225, 17.58], [2.353, 2.481, 17.739], [5.015, 7.831, 17.841], [4.86, 2.198, 17.842], [2.051, 4.939, 17.834], [7.429, 7.662, 17.939], [7.25, 2.072, 17.989], [1.856, 7.397, 18.04], [4.496, 4.594, 18.111], [0.689, 3.475, 19.195], [3.326, 0.859, 19.239], [6.036, 6.081, 19.174], [4.83, 2.285, 20.347], [7.455, 7.595, 20.377], [2.145, 4.971, 20.316], [7.22, 2.021, 20.462], [1.86, 7.366, 20.487], [4.595, 4.687, 20.563], [7.027, 4.461, 20.679], [1.598, 1.751, 20.727], [4.307, 7.12, 20.712], [3.066, 3.266, 21.821], [5.795, 0.579, 21.847], [0.452, 5.922, 21.874], [7.265, 2.065, 22.962], [1.93, 7.41, 22.955], [4.581, 4.701, 22.995], [1.685, 1.81, 23.2], [4.321, 7.155, 23.156], [7.005, 4.451, 23.156], [1.407, 4.229, 23.366], [4.092, 1.581, 23.329], [6.721, 6.843, 23.38], [5.548, 3.018, 24.505], [0.152, 0.356, 24.426], [2.947, 5.652, 24.502]]}}], "notes_on_the_results": {"notes": ["the search could add or remove atoms at the chemical potentials given, as if from a reservoir, and the interface energy includes what that gained; had the two crystals been their only source, with pure elements left over or the alloy's proportions shifted, the same cells would give 1.10 J/m², or less if those elements reacted in turn", "along (001) this ordered alloy is a stack of pure planes, and the search tried only three of each face's four endings, so which parent compound's layer meets the contact, and a surplus of up to a plane, may come from that limit or from only a slight preference"]}, "run_times": ["structure search with the learned potential PET-MAD (137 atoms): 498 s on 16 vCPUs (Intel Xeon).", "r²SCAN relaxation in our DFT code (137 atoms): 391 s on 16 vCPUs (AMD EPYC).", "r²SCAN single point in our DFT code (137 atoms): 886 s on 16 vCPUs (AMD EPYC)."]}